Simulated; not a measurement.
{"formula": "YMgZn", "space_group": "P-62m", "property": "vacancy", "of": {"defect": "Zn vacancy", "site": ["Zn", "1a", 0, 0, 0], "charge": 0}, "method": {"name": "r²SCAN supercell, relaxed in a fixed cell", "program": "dft", "known_error": "In 25 pure metals the vacancy's energy was 0.3 eV from the measured one on average and up to 1.1 eV off; no alloy or metallic compound was checked, and of magnetic compounds only two oxides, whose O vacancies were 0.3 and 0.9 eV too high."}, "notes": ["It is in a supercell of 54 atoms that repeats every 11.2 Å.", "Its cell was run without spin, so no moment was looked for.", "In the compound the chemical potential of Zn is at most its element's, and wherever it is lower, the vacancy costs less by as much.", "An element's sites are numbered in the order in which the structure lists them."], "values": {"formation_energy_with_its_atom_put_in_its_element_eV": 1.23, "the_same_with_no_atom_moved_eV": 1.31, "element_as": "hcp Zn (space group P6_3/mmc)", "change_of_net_moment_muB": null}, "structure": {"cell": {"a": 7.584, "c": 4.088}, "sites": [["Y", "3f", 0.4134, 0, 0], ["Mg", "3g", 0.7541, 0, 0.5], ["Zn", "1a", 0, 0, 0], ["Zn", "2d", "1/3", "2/3", 0.5]], "relaxed_in": "r²SCAN", "starting_structure": "a calculated one from the Materials Project"}, "ground_state": {"method": "r²SCAN", "program": "dft", "energy_above_hull_meV_per_atom": 0, "magnetic_order": "none"}, "notes_on_the_results": {"notes": ["Of the sites that DFT relaxed, the cheapest is Zn1.", "Relaxing moves the nearest atoms: 6 Mg by 0.10 Å inwards; 3 Y by 0.11 Å outwards.", "A learned potential (PET-OMat) gave DFT its first guesses, and found no other low minimum by pushing the atoms around this vacancy. Also relaxed: Zn2, 0.37 eV higher (its largest move is Mg's 0.07 Å). That comparison is only on the relaxation's coarser k-points."]}, "run_times": {"this_property": ["The learned potential PET-OMat, relaxations of a supercell with a vacancy (53 atoms, 2 defect positions): 35 s on 16 vCPUs (AMD EPYC).", "r²SCAN relaxation in a fixed cell, 3 runs (3×3×3 k-mesh, 4 steps): from 33 s (53 atoms) to 54 s (54 atoms) on 16 vCPUs (AMD EPYC), summing to 2.0 min.", "r²SCAN single point, 4 runs: from 20 s (53 atoms, 3×3×3 k-mesh) to 81 s (53 atoms, 175 k-points) on 16 vCPUs (AMD EPYC), summing to 2.9 min.", "r²SCAN single point (9 atoms, 162 k-points): 12 s on 4 vCPUs (AMD EPYC).", "Together these used 89 vCPU-minutes.", "Its runs, timed or not, include those on the perfect crystal, but not any shared ones behind its element's energy."]}}